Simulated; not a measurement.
{"formula": "BaSr3Cu", "space_group": "Pm-3m", "property": "electric field gradients and quadrupole couplings", "method": {"name": "r²SCAN", "program": "dft", "known_error": "In our tests on 74 crystals, 83 quadrupole couplings of various elements lay typically 10% from the measured ones, and within 25% four times in five, though small ones can be far off."}, "notes": ["The gradients are for atoms at rest. Vzz is the tensor's principal value of largest size. A coupling is the size of eQVzz/h, for the isotope's tabulated quadrupole moment Q (Stone, IAEA, INDC(NDS)-0833, 2021)."], "structure": {"cell": {"a": 6.213}, "sites": [["Ba", "1a", 0, 0, 0], ["Sr", "3c", 0, 0.5, 0.5], ["Cu", "1b", 0.5, 0.5, 0.5]], "relaxed_in": "r²SCAN", "starting_structure": "a calculated one from the Alexandria database"}, "values": {"sites": {"Ba": {"Vzz_1e21_V_per_m2": 0.0}, "Sr": {"Vzz_1e21_V_per_m2": -5.53, "asymmetry": 0.0, "Vzz_axis": "along ⟨100⟩ (towards a neighbouring Cu)", "isotope": "87Sr", "quadrupole_coupling_size_MHz": 40.8, "highest_NQR_line_MHz": 6.8}, "Cu": {"Vzz_1e21_V_per_m2": 0.0}}}, "ground_state": {"method": "r²SCAN", "program": "dft", "energy_above_hull_meV_per_atom": 56, "magnetic_order": "none"}, "notes_on_the_results": {"notes": ["Among the atoms of Sr, Vzz lies along 3 different directions."]}, "run_times": {"this_property": ["r²SCAN single point with electric field gradients, 2 runs (5 atoms): 10 s (864 k-points) and 16 s (13×13×13 k-mesh) on 4 vCPUs (AMD EPYC)."]}}